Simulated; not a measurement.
{"formula": "FeF3", "space_group": "Pm-3m", "property": "quasiparticle band gap", "method": {"name": "G₀W₀ from r²SCAN, without phonons or spin–orbit coupling, but for the values that name the coupling", "program": "VASP 6.6.1", "known_error": "In our tests on 16 magnetic insulators of 3d metals, G₀W₀ from r²SCAN missed the measured gap, mostly an optical one, by 0.35 eV on average and by 1.1 at worst, and was usually too narrow."}, "notes": ["The d orbitals of Fe are filled as in the ground state, but neither r²SCAN nor G₀W₀ has a U.", "Whether the gap is direct is judged in the zone of the magnetic cell, which is twice as large as the crystal's primitive cell and folds its bands.", "Excitations within a partly filled d shell can absorb light far below this gap.", "VASP gives the quasiparticle levels, in the ground state's magnetic order, and our own scripts extrapolate them in k-points and basis and interpolate them between k-points.", "The remaining notes are on the crystal's structure and ground state.", "r²SCAN+U can choose the wrong magnetic order, or give one to a crystal that really has none."], "caution": "Some of these results are doubtful; see the notes after them.", "values": {"band_gap_eV": 5.91, "gap_type": "direct, or nearly so", "least_direct_gap_eV": 5.91, "numerical_error_eV": 0.07, "band_gap_with_spin_orbit_eV": 5.88, "band_gap_in_r²SCAN_eV": 3.12, "quasiparticle_weight_at_valence_top": 0.73, "quasiparticle_weight_at_conduction_bottom": 0.66}, "structure": {"cell": {"a": 3.855}, "sites": [["Fe", "1a", 0, 0, 0], ["F", "3d", 0.5, 0, 0]], "relaxed_in": "r²SCAN+U (U = 2.5 eV on Fe)", "starting_structure": "a calculated one from the Materials Cloud three-dimensional crystals database, as copied in the data set Massive Atomic Diversity"}, "ground_state": {"method": "r²SCAN+U", "program": "our DFT code", "energy_above_hull_meV_per_atom": 9, "band_gap_eV": 4.29, "magnetic_order": "antiferromagnetic"}, "notes_on_the_results": {"notes": ["Other k-points, in another valley or along a flat band, lie so near an edge in energy that whether the gap is direct is too close to tell.", "By their charge within the atoms' spheres, the states at the top are 46% Fe d and 46% F p, and those at the bottom 86% Fe d. In these runs r²SCAN's own gap is 3.12 eV. The electrons' permittivity ε∞, in the RPA on r²SCAN's orbitals, is 2.8 on the finest mesh. The quasiparticles' weights Z are 0.73 at the top and 0.66 at the bottom.", "Convergence: meshes of 8 and 32 k-points, with the screening and the empty bands cut off at 100 eV, put the two edge states 6.38 eV apart. Extrapolating the mesh changes that by 0.00 eV, and extrapolating the basis by −0.47 eV. These steps are numerical, and only their sum is G₀W₀'s gap. The basis's effect was found on a coarse mesh, with cutoffs of up to 400 eV, and carried to these states by a fit on their orbitals. The gap's numerical error is about ±0.07 eV, mostly from the basis.", "With spin–orbit coupling and the spins along c, the gap is 5.88 eV. The shifts are those of like states in self-consistent r²SCAN+U, at the edges' k-points and others near them in energy. That run has a U of 4 eV, starts from the collinear filling of the d orbitals, and tries no other.", "The remaining notes are on the crystal's structure and ground state.", "The crystal lies 9 meV per atom above another structure of this formula, a measured one (COD 1000476) in space group R-3c."]}, "run_times": {"this_property": ["Our DFT code, r²SCAN+U single point with band energies (8 atoms, 7×7×7 k-mesh, bands at 1 k-point, spin-polarised): 6 s on 4 vCPUs (AMD EPYC)."]}}